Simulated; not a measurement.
{"formula": "Y2Pd4InGa3", "space_group": "P-4m2", "property": "relaxed structure and formation energy", "method": {"name": "r²SCAN", "program": "dft", "known_error": "On alloys and other crystals with few anions or none in our tests, it missed measured formation enthalpies by 0.05 eV per atom and volumes by 1.5% on average. Its competing phases and elements may have used any of our builds. Put on one zero, their energies agreed within 0.13 meV per atom in nine of ten, but about one magnetic run in fifty ended in another state."}, "notes": ["The hull is built from a list of measured and predicted phases of these elements, in the same method. Most of those were relaxed by a learned potential and then loosely by DFT, which in a few left the potential's cell as it was.", "In our tests the cohesive energies of 22 transition metals missed by 0.4 eV per atom on average, and a compound carries its elements' errors in proportion.", "The states at the Fermi level are averaged over about 0.1 eV.", "A label such as Pd1 counts that element's sites, in the structure's order.", "Our list of phases has no other structure of this formula, so none was compared."], "caution": "Some of these results are doubtful; see the notes after them.", "values": {"formation_energy_eV_per_atom": -0.803, "energy_above_hull_meV_per_atom": 34, "cohesive_energy_eV_per_atom": 4.36, "band_gap_eV": 0.0, "states_at_fermi_level_per_eV_per_atom": 0.56, "unenhanced_sommerfeld_coefficient_mJ_per_K2_per_mol_of_atoms": 1.33, "density_g_per_cm3": 8.13, "volume_Å3_per_atom": 18.94, "magnetic_order": "none", "dimensions_of_bonding": 3, "is_polar": false, "nearest_neighbours_Å": {"Pd–Ga": 2.45, "Pd–In": 2.69, "Y–Pd": 3.1}, "neighbours": {"Y": "8 Pd (4 at 3.10 and 4 at 3.46 Å), 6 Ga (4 at 3.18 and 2 at 3.52 Å) and 2 In at 3.52 Å", "Pd1 and Pd2": "4 Ga at 2.51 Å, 4 Pd at 2.89 Å and 4 Y at 3.46 Å [distorted cuboctahedron]", "Pd3": "3 Ga (1 at 2.45 and 2 at 2.69 Å), 2 In at 2.69 Å and 4 Y at 3.10 Å", "In": "4 Pd at 2.69 Å, 4 Ga at 2.89 Å and 4 Y at 3.52 Å [distorted cuboctahedron]", "Ga1": "4 Pd at 2.69 Å, 4 In at 2.89 Å and 4 Y at 3.52 Å [distorted cuboctahedron]", "Ga2": "5 Pd (1 at 2.45 and 4 at 2.51 Å) and 4 Y at 3.18 Å"}, "lowest_mixture_of_other_formulas": [{"formula": "YPd3Ga2", "space_group": "P6_3/mmc", "share_of_atoms": 0.6, "formation_energy_eV_per_atom": -0.853, "structure_is_from": "Alexandria"}, {"formula": "YPdGa2", "space_group": "Cmcm", "share_of_atoms": 0.2, "formation_energy_eV_per_atom": -0.857, "structure_is_from": "the Materials Project"}, {"formula": "YPdIn2", "space_group": "I4mm", "share_of_atoms": 0.2, "formation_energy_eV_per_atom": -0.771, "structure_is_by_analogy": true}], "energy_above_that_mixture_meV_per_atom": 34}, "structure": {"cell": {"a": 4.091, "c": 11.316}, "sites": [["Y", "2g", 0, 0.5, 0.2466], ["Pd", "1a", 0, 0, 0], ["Pd", "1b", 0.5, 0.5, 0], ["Pd", "2g", 0, 0.5, 0.6548], ["In", "1c", 0.5, 0.5, 0.5], ["Ga", "1d", 0, 0, 0.5], ["Ga", "2g", 0, 0.5, 0.871]], "relaxed_in": "r²SCAN", "before_relaxation": {"source": "a calculated one from the Alexandria database", "space_group": "P-4m2", "cell": {"a": 4.084, "c": 11.599}, "sites": [["Y", "2g", 0, 0.5, 0.2434], ["Pd", "1a", 0, 0, 0], ["Pd", "1b", 0.5, 0.5, 0], ["Pd", "2g", 0, 0.5, 0.6564], ["In", "1c", 0.5, 0.5, 0.5], ["Ga", "1d", 0, 0, 0.5], ["Ga", "2g", 0, 0.5, 0.8697]]}}, "notes_on_the_results": {"notes": ["DFT reaches this structure both by itself and after a learned potential has taken the relaxation's first steps. No distortion of lower symmetry was looked for, except any that an order of spins or orbitals brings, so the crystal may be unstable against one.", "In a separate calculation of its elastic constants at 0 K, a strain lowered the structure's energy, so it came out mechanically unstable. These values are for it undistorted.", "The formation energy is relative to hcp Y (ferromagnetic in r²SCAN, unlike the real metal; the moments lower that metal by about 40 meV per Y atom), fcc Pd (ferromagnetic in r²SCAN, unlike the real metal; the moments lower that metal by about 10 meV per Pd atom), tetragonal In and α-Ga.", "No lower state came from starting with parallel or opposed spins."]}, "run_times": {"relaxation_and_ground_state": ["The learned potential PET-MAD, first guess at the structure, which DFT may not use (10 atoms): 13 s on 4 vCPUs (AMD EPYC).", "r²SCAN single point, 9 runs (10 atoms): from 13 s (196 k-points, light settings) to 37 s (196 k-points, spin-polarised, light settings) on 4 vCPUs (AMD EPYC), summing to 3.4 min.", "r²SCAN single point, 4 runs (20 atoms, spin-polarised, light settings): from 18 s (98 k-points) to 30 s (108 k-points) on 16 vCPUs (AMD EPYC), summing to 95 s.", "r²SCAN relaxation, 2 runs (10 atoms): 27 s (100 k-points, 6 steps) and 46 s (196 k-points, 8 steps) on 4 vCPUs (AMD EPYC).", "r²SCAN single point with band energies (10 atoms, 256 k-points, bands at 115 k-points): 14 s on 16 vCPUs (AMD EPYC).", "Together these used 48 vCPU-minutes."]}}